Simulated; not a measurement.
{"film": "amorphous Ga–Zn oxide (Ga:Zn = 1:1)", "defect": "one added H", "method": "Plane-wave PAW DFT in VASP 6.6.1, with the potentials In_d, Ga_d_GW, Zn, O and H, at 450 eV, in a periodic amorphous cell of about 72 metal atoms, made self-consistent at the one k-point (¼, ¼, ¼). Each run begins with a rough one in PBEsol, which in a charged cell gives a BRMIX warning, as it starts from neutral atoms. Every run is a single point at a structure that r²SCAN relaxed in our DFT code, in a cell that a learned potential had quenched. A defect's structure is a minimum from a search about one site. It needn't be the lowest there, nor its charge the stable one. The cell has one defect for about 100 O, and a uniform background cancels any charge. Its O are matched to the perfect film's by the least movement, which also names any vacant site, and a distance from the defect is from the nearest of that site and its H. r²SCAN and LAK are meta-GGAs, and HSE06 is a screened hybrid. A shift is a core electron's binding energy, as XPS sees it, less its element's mean in the perfect cell. An initial-state shift has no hole, and is that of the depth of r²SCAN's 1s level, for the metals too. A shift with the hole comes from the cost in total energy of taking an electron from one atom's O 1s, In 3d, Ga 2p or Zn 2p shell and out of the cell, while the valence electrons relax, without spin, and the atoms and the other core electrons are held. That cost less the 1s level's depth is set against its mean over eight O, or two atoms of that metal, drawn at random from the perfect cell, and the difference is added to the initial-state shift. A defect's cell is aligned with the perfect one on the levels of the half of the atoms that lie furthest from the defect. The atoms described are any hydroxyl's O, the nearest metal to any H on metal and, where electrons are trapped, the nearby metal or pair of metals whose spheres gain most s electrons in r²SCAN. Beside an H, those must also match the metals that hold the electrons in our DFT code. If that leaves no O or no metal, the most changed one is added, which is that within 4 Å whose 1s level the defect moves most, up or down. In, Ga and Zn count as bonded to O within 2.65, 2.35 and 2.5 Å, and to H within 2.45, 2.2 and 2.25, and H to O within 1.3.", "film's_making": "The film is modelled by 8 cubic, periodic and stoichiometric cells of 162 atoms, with no surface and no hydrogen of their own. A learned potential cooled each from a melt, at 10 K/ps from 1,900 to 700 K, at no pressure. r²SCAN relaxed the cells to zero pressure, though a cube keeps a shear stress of about 1 GPa, and aged them: it put a vacancy (neutral, and +2) or a proton at each O, or a hydride beside each metal atom, relaxed, undid that and relaxed again, and kept any form that was over 0.04 eV lower with no O–O or metal–metal bond. A wider search can still find lower ones. A sputtered or ALD film isn't made so, and its structure may differ.", "known_errors": "An initial-state shift can have the wrong sign beside a defect: in our first 450 or so defects, r²SCAN's hole added 0.4 to 1.0 eV at a hydroxyl, and took 0.3 to 1.0 eV from a metal with trapped electrons, 0.2 ± 0.1 from a hydride's metal and 0.1 ± 0.2 from an O beside a vacancy. Beside a charged defect that was alone, with no free carriers, the shifts would be roughly 0.2 eV higher for each positive charge and lower for each negative one, which can be 100% of them, and that isn't added. The few drawn atoms leave the zero of the shifts with a hole unsure by about 0.04 eV, or 8% of a shift of 0.5 eV. In five defects' cells, a cutoff of 600 eV or four k-points moved r²SCAN's shifts by at most 0.01 eV, or 2% of their mean size. Between gases, such shifts were within about 5% of those of PySCF with all electrons, though each metal had only two or three gases. No larger cell was tried, and no second code has repeated a film.", "lab_check": "Against hydroxyls' measured O 1s shifts in eight crystalline hydroxides and oxyhydroxides, r²SCAN's were 14% (0.16 eV) off on average, mostly too small, which passes our bar of 25%. LAK's and HSE06's were 12% off. In amorphous InGaZnO₄, ZnGa₂O₄ and ZnAl₂O₄, seven separations of O 1s from a metal's line, less the same in that metal's own oxide, were 92% (0.23 eV) off in r²SCAN, which misses that bar, though the sources themselves scatter by 0.1 to 0.3 eV. The shifts of metal–metal bonds in GaSe and InSe had the right sign and were 33% too small, but are too few for a test. No shift at a vacancy or a hydride was checked.", "series": "XPS shifts: added H atoms in amorphous Ga–Zn oxide (Ga:Zn = 1:1)", "cell": {"name": "cell 7, site 116", "atoms_with_no_defect": "Ga36 Zn36 O90", "side_Å": 12.69, "film's_density_g/cm³": 5.17}, "charge": "−1", "hydrogen_is": "H on metal", "atoms_within_4_Å_of_the_defect_or_described_below,_by_their_numbers_in_this_cell,_xyz_in_Å": "H 162: 0.00 0.00 0.00; Ga 35: 0.28 -1.14 -1.04; Zn 46: -1.59 1.11 0.77; O 128: -2.28 -0.70 0.82; O 72: -0.66 0.67 2.49; O 126: 0.51 -0.13 -2.63; O 155: 1.97 -1.85 -0.64; O 127: -1.15 2.54 -0.55; O 99: -0.71 -2.67 -0.93; O 116: 1.97 2.03 -0.80; Ga 19: -1.20 -1.19 2.41; Zn 45: 2.19 -1.55 1.30; O 93: 0.55 -2.02 2.19; O 157: 2.36 0.41 1.87; Zn 60: 2.27 0.76 -2.31; Ga 18: 1.00 1.28 2.96; Ga 9: 0.55 3.18 -1.07; Ga 8: 2.79 1.92 0.83; Zn 51: -2.65 -2.30 -0.43; O 123: 1.41 2.79 1.97; O 87: -3.09 -1.21 -2.05; Zn 54: -2.28 2.44 -2.20", "about_this_form": ["This form came from a search for H on metal, which usually isn't the lowest at this charge: in r²SCAN a hydroxyl beside a metal–metal bond is often lower."], "atoms": [{"line": "O 1s of atom 128", "is": "the most changed O within 4 Å", "neighbours_(and_how_many_O_each_metal_has)": "Zn at 1.94 Å (4 O), Ga at 1.98 Å (6 O), Zn at 2.07 Å (5 O), Ga at 2.11 Å (5 O)", "from_the_defect_Å": 2.52, "in_the_perfect_film": "Ga at 1.88 Å (4 O), Zn at 1.97 Å (4 O), Ga at 2.00 Å (6 O)", "moved_from_there_Å": 1.21, "initial-state_shift_in_r²SCAN_eV": -0.65, "of_which_the_change_from_the_perfect_film_eV": -0.64, "shift_with_the_hole_eV": {"r²SCAN": -0.82, "LAK": -0.85, "HSE06": -0.85}}, {"line": "Ga 2p of atom 35", "is": "the nearest metal to an H on metal", "neighbours": "O at 1.83, 1.88 and 1.90 Å; H at 1.56 Å; nearest metal Zn at 3.03 Å", "from_the_defect_Å": 1.56, "in_the_perfect_film": "O at 1.83, 1.87, 1.88 and 1.89 Å; nearest metal Zn at 3.03 Å", "moved_from_there_Å": 0.3, "initial-state_shift_in_r²SCAN_eV": -0.16, "of_which_the_change_from_the_perfect_film_eV": -0.26, "shift_with_the_hole_eV": {"r²SCAN": -0.3, "LAK": -0.3, "HSE06": -0.33}}], "other_atoms_within_4_Å": {"columns": "the atom (and its neighbours), its distance from the defect in Å, its initial-state shift in r²SCAN, and the change in that from the perfect film, in eV", "rows": ["Zn 46 (4 O and 1 H, was 4 O) 2.09 0.34 -0.15", "O 72 (Ga2Zn2) 2.67 0.03 -0.05", "O 126 (Ga2Zn) 2.68 -0.02 -0.28", "O 155 (Ga2Zn) 2.78 -0.22 -0.30", "O 127 (GaZn3) 2.84 0.60 0.06", "O 99 (Ga2Zn) 2.92 -0.40 -0.11", "O 116 (Ga2Zn) 2.94 0.17 -0.06", "Ga 19 (6 O) 2.95 -0.08 -0.13", "Zn 45 (4 O) 2.98 -0.04 -0.01", "O 93 (Ga2Zn) 3.03 -0.50 -0.07", "O 157 (Ga2Zn2) 3.04 -0.01 -0.05", "Zn 60 (4 O) 3.32 -0.15 -0.10", "Ga 18 (4 O) 3.38 0.03 -0.01", "Ga 9 (4 O) 3.40 0.28 0.07", "Ga 8 (5 O) 3.49 0.15 -0.05", "Zn 51 (5 O, was 4 O) 3.54 -0.75 -0.52", "O 123 (Ga3) 3.69 -0.03 -0.08", "O 87 (GaZn2) 3.90 -0.39 -0.26", "Zn 54 (4 O) 4.00 0.15 0.04"]}, "initial-state_shifts_in_r²SCAN_of_the_cell's_90_O": {"mean_change_from_the_perfect_film_of_the_11_within_4_Å_eV": -0.17, "greatest_eV": {"here": 0.73, "at_the_same_sites_in_the_perfect_film": 0.78}, "number_over_+0.8_eV": {"here": 0, "at_the_same_sites_in_the_perfect_film": 0}}, "rough_addition_to_the_shifts_beside_the_defect_if_it_were_alone,_with_no_background_or_free_carriers,_as_a_point_charge_in_the_film's_calculated_static_permittivity_eV": -0.24, "mean_seconds_for_one_hole_on_16_vCPUs,_with_the_last_two_starting_from_r²SCAN's_orbitals": {"the start in PBEsol": 278, "r²SCAN": 378, "LAK": 392, "HSE06": 2973}, "run_times": ["r²SCAN ground state, with core levels and field gradients, in VASP, 2 runs (162 to 163 atoms): 387 to 645 s each on 16 vCPUs (AMD EPYC, Intel Xeon).", "single points with a core hole in r²SCAN, then LAK, then HSE06, in VASP, 2 runs (163 atoms): 3,921 to 4,122 s each on 16 vCPUs (AMD EPYC).", "LAK ground state, with core levels and field gradients, in VASP (163 atoms): 831 s on 16 vCPUs (AMD EPYC).", "HSE06 ground state, with core levels and field gradients, in VASP (163 atoms): 3,879 s on 16 vCPUs (AMD EPYC)."]}